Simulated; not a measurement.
{"formula": "Tl2NiNp3O12", "space_group": "C2/m", "property": "band gap", "method": {"name": "HSE06, without phonons or spin–orbit coupling", "program": "dft", "known_error": "We have no test on such magnets, and in our tests on four magnetic dioxides of actinides HSE06 missed the measured gap by 0.3 eV on average."}, "notes": ["The least direct gap is taken within one spin.", "Spin–orbit coupling, which is left out, may narrow this gap.", "In our tests on 202 insulators with thallium, it took 0.15 eV off the gap in the median, and up to 1.0.", "Excitations within a partly filled d shell can absorb light far below this gap.", "HSE06 with spin–orbit coupling isn't set up here for magnets.", "Coordinates of k are in the reciprocal axes of the conventional cell.", "The remaining notes are on the crystal's structure and ground state.", "A partly filled 5f shell has several states in r²SCAN, and a calculation can end in one that is up to 0.1 eV per atom above the lowest, with another gap and another ranking of the magnetic orders. An order of the 5f electrons can distort a crystal far more here than it really does: in our tests it strained a cubic one by 3.5%.", "The ground state's moments on neptunium are the spins alone, without the orbital moments that spin–orbit coupling brings. The real moments on neptunium, and their order, may be quite different, or they may vanish.", "r²SCAN puts the filled 5f levels of neptunium too high and the empty ones too low, so the real gap may be much wider than r²SCAN's, as it was by 1.5 to 2 eV in our tests of three dioxides.", "The ground state's two gaps alone don't show whether spin–orbit coupling has inverted the bands.", "r²SCAN can choose the wrong magnetic order, or give one to a crystal that really has none."], "values": {"band_gap_eV": 2.5, "gap_type": "between opposite spins", "valence_top_at": "Γ", "conduction_bottom_at": "zone-boundary point k = (1, 0, −0.5)", "least_direct_gap_eV": 2.59, "least_direct_gap_at": "Γ", "band_gap_with_spin_orbit_eV": null}, "structure": {"cell": {"a": 12.375, "b": 7.898, "c": 7.32, "beta": 120.22}, "sites": [["Tl", "4i", 0.3261, 0, 0.4974], ["Ni", "2a", 0, 0, 0], ["Np", "2c", 0, 0, 0.5], ["Np", "4e", 0.25, 0.25, 0], ["O", "4i", 0.0608, 0, 0.3103], ["O", "4i", 0.3183, 0, 0.0746], ["O", "8j", 0.1262, 0.1821, 0.0577], ["O", "8j", 0.1347, 0.1955, 0.6815]], "relaxed_in": "r²SCAN", "starting_structure": "a calculated one from the Alexandria database"}, "ground_state": {"method": "r²SCAN", "program": "dft", "energy_above_hull_meV_per_atom": 71, "band_gap_eV": 0.65, "band_gap_with_spin_orbit_eV": 0.42, "magnetic_order": "ferromagnetic"}, "notes_on_the_results": {"notes": ["The valence top is in the minority spin, and the conduction bottom in the other.", "The remaining notes are on the crystal's structure and ground state.", "The crystal's relaxation began in space group R-3m with 18 atoms in the primitive cell, and didn't keep that symmetry."]}, "run_times": {"this_property": ["HSE06 single point with band energies, 2 runs (18 atoms, 3×3×3 k-mesh, bands at 5 k-points, spin-polarised): 3.9 to 6.6 min each on 16 vCPUs (Intel Xeon).", "PBEsol+U single point, 2 runs (18 atoms, 2×2×2 k-mesh, spin-polarised): 20 to 50 s each on 4 vCPUs (Intel Xeon).", "PBEsol+U search for the lowest filling of the orbitals (18 atoms, 2×2×2 k-mesh, spin-polarised, light settings): 2.9 min on 4 vCPUs (Intel Xeon).", "Together these used 3.1 vCPU-hours."]}}